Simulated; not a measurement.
{"formula": "ScMgB", "space_group": "P-3m1", "property": "Bader charges", "method": {"name": "r²SCAN, with Bader's analysis of the density", "program": "our DFT code", "known_error": "In our tests on over 100 crystals, our DFT code's and VASP's mean charges of an element differed by 0.01 e in the median, and by about 0.3 e at most, in perchlorates, where our DFT code's match a calculation with all the electrons."}, "notes": ["A Bader charge is not an oxidation state: in a salt it's usually smaller, and in an alloy it also counts how the atoms share the space.", "Our own script averages the atoms' charges, and gives any maximum of the density on a bond between two like atoms of a non-metal or metalloid to those atoms.", "Electrons between the atoms, as in an electride, count as an atom's unless the density has a maximum there."], "structure": {"cell": {"a": 3.173, "c": 11.478}, "sites": [["Sc", "2c", 0, 0, 0.149], ["Mg", "2d", "1/3", "2/3", 0.3862], ["B", "2d", "1/3", "2/3", 0.0004]], "relaxed_in": "r²SCAN", "starting_structure": "a calculated one from the Alexandria database"}, "values": {"mean_charges_e": {"Sc": 1.31, "Mg": -0.29, "B": -1.01}, "mean_basin_volumes_Å3": {"Sc": 13.1, "Mg": 25.2, "B": 11.8}}, "ground_state": {"method": "r²SCAN", "program": "our DFT code", "energy_above_hull_meV_per_atom": 21, "magnetic_order": "none"}, "run_times": {"this_property": ["Our DFT code, r²SCAN single point with Bader charges (6 atoms, 1,215 k-points): 16 s on 4 vCPUs (AMD EPYC)."]}}